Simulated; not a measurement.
{"formula": "TbRh2B2C", "space_group": "I4/mmm", "property": "optical response and colour of a metal", "method": {"name": "r²SCAN", "program": "our DFT code", "known_error": "In our tests on 21 metals, its reflectance near 633 nm missed the measured one by 4 percentage points in the median, but by 19 to 28 in copper, TiN and AuAl₂, and in an earlier test by 38 in VN."}, "notes": ["The spectrum is that of independent particles, without local fields or spin–orbit coupling. The free electrons' damping isn't calculated, but taken as 0.1 eV. The transitions between bands are smeared by 0.1 eV, and their lifetimes, which would smooth peaks and dips, are left out.", "A reflectance is a flat surface's at normal incidence, and the colour is that of its mirror reflection in daylight. They and ε are means over polarisations. The film is free-standing and has that mean ε, and the sunlight is AM1.5G. The sphere is far smaller than the wavelength, and a value for a range is a mean over photon energy.", "The 4f electrons of Tb are held in the core, so every transition from or to them is missing.", "The lowest plasmon is taken as the first energy at which ε₁ rises through zero with an ε₂ under 2, or under 5 if that zero is sharp. The strongest peak of energy loss can lie far higher. Over 8 eV ε₁ often grazes zero, so the plasmon can be many eV wide, and another zero could have counted. Its energy hasn't been tested against measurement.", "The remaining notes are on the crystal's structure and ground state.", "Tb is calculated as trivalent, with its 4f electrons held in the core, so their moment and levels are left out. Its PAW file is pslibrary's, regenerated with an added f projector that was set by agreement with VASP."], "values": {"unscreened_plasma_energy_of_free_electrons_eV": 4.72, "least_unscreened_plasma_energy_over_polarisations_eV": 4.39, "polarisation_of_plasmon_and_onset": "none, as they are those of the mean ε", "lowest_plasmon_eV": 14.7, "interband_onset_eV": null, "reflectance_percent": {"450 nm": 52, "550 nm": 49, "633 nm": 49, "650 nm": 49}, "permittivity_at_633_nm": {"ε1": 3.2, "ε2": 18}, "interband_ε2": {"0.5 eV": 22, "0.75 eV": 26, "1 eV": 25, "1.25 eV": 22, "1.5 eV": 19, "2 eV": 17, "3 eV": 15, "5 eV": 7.0}, "colour_CIELAB": {"L*": 76, "a*": 0, "b*": -2, "C*": 2}, "sunlight_absorbed_by_an_opaque_piece_percent": 45, "daylight_through_a_10_nm_film_percent": 25, "width_of_hyperbolic_range_eV": 0.0, "absorption_of_a_small_sphere_in_water_um2_per_um3": {"400 to 700 nm": 16, "700 to 1350 nm": 6.6}, "mean_interband_ε2_from_800_to_2500_nm": 23}, "structure": {"cell": {"a": 3.776, "c": 10.315}, "sites": [["Tb", "2a", 0, 0, 0], ["Rh", "4d", 0, 0.5, 0.25], ["B", "4e", 0, 0, 0.3553], ["C", "2b", 0, 0, 0.5]], "relaxed_in": "r²SCAN", "starting_structure": "a calculated one from the Materials Project"}, "ground_state": {"method": "r²SCAN", "program": "our DFT code", "energy_above_hull_meV_per_atom": 0, "magnetic_order_without_4f_moments": "none"}, "notes_on_the_results": {"notes": ["The free electrons' plasma energy is 4.72 eV (4.9 across c and 4.4 along c). The mean ε₁ first rises through zero at 1.49 eV, but with an ε₂ of 20 that is too damped to count as a plasmon. The lowest zero that is sharp, or has little loss, is the plasmon at 14.70 eV.", "Up to 8 eV, the mean ε₂ of the transitions between bands has a local peak of 28 at 0.9 eV. It is already over 1 at 0.3 eV, the lowest energy that is looked at, so no onset is given. A clear window, in which it stays under 1 just above the plasmon, is looked for only where the plasmon lies under 5 eV.", "The absorption of a small sphere of it in water has no strong, clear peak between 0.5 and 5 eV, but rises to 52 μm² per μm³ by 5 eV. The sphere's plasmon needs ε₁ near −3.5 and a small ε₂.", "From 3.41 eV to 5.03 eV, ε₁ is negative for one polarisation and positive for another, and that is the widest of several such stretches. But to count as hyperbolic it has to be larger in size than ε₂ in both, and no such range is 0.05 eV wide. Within that stretch it comes nearest at 4.44 eV, where ε is 3.3 + 6.8i across c and −2.6 + 5.4i along c."]}, "run_times": {"this_property": ["Our DFT code, r²SCAN single point with independent-particle optics (6 atoms, 864 k-points, 40 empty bands): 3.4 min on 4 vCPUs (AMD EPYC)."]}}